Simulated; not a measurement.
{"formula": "CaO", "space_group": "Fm-3m", "property": "the electronic and static permittivities, Born charges and optical vibrations at Γ", "method": {"name": "the dielectric response, starting from the crystal as relaxed in PBE+D3", "program": "our DFT code", "run_in": "PBE+D3", "as_run": ["Our DFT code calculated the response to a field and the vibrations at Γ by perturbation theory in PBE+D3, for the relaxed crystal."], "by_quantity": ["birefringence: PBE+D3, of the electrons alone, at long wavelengths; in size", "refractive index: PBE+D3, of the electrons alone, at long wavelengths"], "in_general": "Perturbation theory gives the electronic permittivity and, except in most magnets, the Born charges. Where it can't take the ground state's functional, another stands in. Harmonic vibrations give the ions' part. Against measurements, r²SCAN's electronic permittivity was typically 5% off (HSE06's 2%), at worst 31% high or 66% low, and the top frequency 3%. Across 120 crystals, r²SCAN's static permittivity was typically 4% off below 20, and 21% above. Our DFT code gives the electrons' response and force constants. A repeat uses VASP. Our own scripts take slopes where runs give only forces or Berry phases, impose symmetry and sum rules, find the modes, and apply Gonze and Lee's formulas."}, "notes": ["Our DFT code calculated the response to a field and the vibrations at Γ by perturbation theory in PBE+D3, for the relaxed crystal."], "structure": {"cell": {"a": 4.783}, "sites": [["Ca", "4a", 0, 0, 0], ["O", "4b", 0.5, 0.5, 0.5]], "relaxed_in": "PBE+D3", "starting_structure": "a measured one from the Crystallography Open Database"}, "values": {"electronic_permittivity": 3.8, "static_permittivity": 15.3, "refractive_index": 1.949, "birefringence": 0, "lowest_optical_vibration_at_Γ_in_cm⁻¹": 276, "highest_vibration_at_Γ_without_the_longitudinal_shift_in_cm⁻¹": 276, "highest_vibration_at_Γ_with_the_longitudinal_shift_in_cm⁻¹": 554}, "notes_on_the_results": {"notes": ["Electronic permittivity ε∞, with the ions held: 3.80. Well below the gap and above the vibrations, the mean gives a refractive index of 1.949.", "Born charges in e, as means over directions: Ca +2.36, O −2.36.", "Static permittivity, with the ions free and the cell held: 15.3. The ions' part comes from the vibration at 276 cm⁻¹, whose kinetic energy is 71% O and 29% Ca.", "Optical vibrations at Γ, without the longitudinal shift, in cm⁻¹: 276* (×3). Those marked * are infrared-active. With the field that a long polar wave brings, the highest frequency in any direction is 554 cm⁻¹."]}, "run_times": {"this_calculation": ["Our DFT code, PBE+D3 DFPT Γ-point phonons, permittivity and Born charges with their ground state (2 atoms, 7×7×7 k-mesh, 8×8×8 k-mesh for the field's response in a reduced basis): 4 s on 4 vCPUs (Intel Xeon)."]}}